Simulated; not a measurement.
{"formula": "InAl2P3", "space_group": "Cc", "property": "lattice thermal conductivity", "of": {"temperature_K": 600}, "method": {"name": "the phonons' Boltzmann equation with three-phonon, four-phonon and isotope scattering, and wave-like tunnelling between branches, on forces from r²SCAN", "program": "The DFT code, phono3py 4.13 and FourPhonon 1.3, with our own scripts for the force constants", "known_error": "In our test of r²SCAN near 300 K on 44 crystals that are bonded in three dimensions, it lay typically 13% above single crystals' measured values and 50% above polycrystals', and one in ten was off by a factor of 2."}, "notes": ["In and Al are ordered here on sites with like surroundings, over which a real sample may mix them at random. The conductivity is the ordered model's. Scattering by disorder is left out, so the disordered alloy's may be several times lower, above all where it mixes unlike masses.", "The conductivity is a mean over directions, for the perfect lattice as it is at 0 K, whether or not that survives to this temperature.", "The force constants were fitted to the forces in 142 randomly displaced supercells, with Born charges found by perturbation theory with r²SCAN.", "The strongest bonds set the cubic forces' share, which says little of a loosely held atom.", "The carriers' medians are weighted by the heat that each mode carries, and that of the free path needn't be the product of the other two. These medians follow whichever modes still carry the heat, so more scattering can raise them.", "Branches are counted from the lowest at each wavevector.", "The phonons' mesh has 810 wavevectors, and a listed mode's share of the heat is that of all its equivalent wavevectors together. The modes nearest Γ also stand for the longer waves that the mesh misses, so their shares, and those of the lowest frequencies, depend on the mesh.", "Tunnelling between branches is in the conductivity, and is left out of the shares of the heat and of the medians.", "The grains' walls are taken to scatter every phonon. The values by axis within one grain have the bulk crystal's tunnelling.", "An element's sites are numbered in the order in which the structure lists them.", "Wavevectors q are in the reciprocal axes of the conventional cell. After ≡ comes the shortest equivalent one.", "The remaining notes are on the crystal's structure and ground state.", "The gap in r²SCAN is typically 20 to 30% too narrow, by our tests."], "structure": {"cell": {"a": 6.87, "b": 11.917, "c": 6.865, "beta": 109.34}, "sites": [["In", "4a", 0, 0.0863, 0], ["Al", "4a", 0.0002, 0.4172, 1], ["Al", "4a", 0.0007, 0.2535, 0.5006], ["P", "4a", 0.1067, 0.4179, 0.3672], ["P", "4a", 0.1331, 0.2609, 0.869], ["P", "4a", 0.137, 0.093, 0.3906]], "relaxed_in": "r²SCAN", "starting_structure": "a calculated one from the Alexandria database"}, "values": {"conductivity_W_per_m_K": 11, "conductivity_by_axis_W_per_m_K": {"a": 11, "b": 9.5, "c": 11}, "isotopically_pure_conductivity_W_per_m_K": 11, "conductivity_in_100_nm_grains_W_per_m_K": 4.4, "conductivity_by_axis_within_one_100_nm_grain_W_per_m_K": {"a": 4.5, "b": 3.7, "c": 5.0}, "frequency_below_which_heat_is_carried_in_100_nm_grains_cm-1": {"50%": 72, "90%": 208}, "percent_of_heat_by_the_lowest_three_branches_in_100_nm_grains": 56, "lattice_thermal_diffusivity_mm2_per_s": 5.9, "isochoric_heat_capacity_MJ_per_m3_K": 1.8, "heat_carriers": {"median_free_path_nm": 220, "median_speed_km_per_s": 3.3, "median_lifetime_ps": 57, "percent_of_heat_capacity_that_carries_half_the_heat": 0.37}, "frequency_below_which_heat_is_carried_cm-1": {"50%": 46, "90%": 159}, "percent_of_heat_by_frequency_cm-1": {"0 to 20": 10, "20 to 40": 31, "40 to 60": 27, "60 to 80": 13, "80 to 100": 3, "100 to 120": 1, "120 to 140": 3, "140 to 160": 2, "160 to 180": 3, "180 to 200": 2, "over 200": 5}, "percent_of_heat_by_branch": {"1": 35, "2": 26, "3": 20, "4": 1, "5": 1, "6": 1, "7 to 36": 16}, "modes_that_carry_the_most_heat": [{"branch": 3, "at": "q = (0, 1/5, 0)", "equivalent_wavevectors": 2, "frequency_cm-1": 37, "speed_km_per_s": 6.4, "lifetime_ps": 110, "percent_of_heat": 3.1}, {"branch": 1, "at": "q = (1/9, 1/5, 0)", "equivalent_wavevectors": 4, "frequency_cm-1": 27, "speed_km_per_s": 3.7, "lifetime_ps": 160, "percent_of_heat": 2.6}, {"branch": 1, "at": "q = (0, 1/5, 1/9)", "equivalent_wavevectors": 4, "frequency_cm-1": 27, "speed_km_per_s": 3.7, "lifetime_ps": 150, "percent_of_heat": 2.4}, {"branch": 3, "at": "q = (1/9, 1/5, 0)", "equivalent_wavevectors": 4, "frequency_cm-1": 51, "speed_km_per_s": 5.9, "lifetime_ps": 57, "percent_of_heat": 2.3}, {"branch": 2, "at": "q = (0, 0, 1/9)", "equivalent_wavevectors": 2, "frequency_cm-1": 19, "speed_km_per_s": 3.4, "lifetime_ps": 310, "percent_of_heat": 2.3}, {"branch": 1, "at": "q = (1/9, 0, 0)", "equivalent_wavevectors": 2, "frequency_cm-1": 19, "speed_km_per_s": 3.4, "lifetime_ps": 290, "percent_of_heat": 2.3}, {"branch": 3, "at": "q = (1/9, 0, 0)", "equivalent_wavevectors": 2, "frequency_cm-1": 40, "speed_km_per_s": 6.7, "lifetime_ps": 72, "percent_of_heat": 2.2}, {"branch": 3, "at": "q = (1/9, 0, −1/9)", "equivalent_wavevectors": 2, "frequency_cm-1": 39, "speed_km_per_s": 5.7, "lifetime_ps": 97, "percent_of_heat": 2.1}], "heat_capacity_weighted_anharmonic_linewidth_percent_of_frequency": 1.1, "cubic_forces_at_classical_thermal_displacements_percent_of_harmonic": 22, "four_phonon_percent_of_heat_carrying_phonons_scattering": 11, "tunnelling_percent_of_conductivity": 2}, "ground_state": {"method": "r²SCAN", "program": "dft", "energy_above_hull_meV_per_atom": 3, "magnetic_order": "none"}, "notes_on_the_results": {"notes": ["The conductivity would be 13% higher without four-phonon scattering, and 1% lower in the relaxation-time approximation.", "Our own correction for the longest sound waves, which phono3py's mesh samples poorly, gives 17% of the conductivity.", "Tunnelling isn't calculated again for the mean values without four-phonon scattering, with one isotope of each element and in grains, but is held at 0.19 W/(m K).", "By the fitted force constants, the lowest optical mode at Γ is 73 cm⁻¹, moving the atoms mostly along a, with 74% of its kinetic energy on In and 20% on P (12% on P1); and the lowest mode of the waves that double the cell, at the zone-boundary point q = (1, 0, 0) ≡ (0, 1, 0), is 62 cm⁻¹, with 76% of its kinetic energy on In and 20% on P (15% on P3).", "A separate calculation of its harmonic spectrum, by frozen waves, found no imaginary mode at its own wavevectors."]}, "run_times": {"this_property": ["Drawing of randomly displaced supercells: 1 s on 4 vCPUs (AMD EPYC).", "r²SCAN single point, 130 runs: from 5 s (48 atoms, 6 k-points) to 26 s (60 atoms, 2×2×2 k-mesh) on 16 vCPUs, summing to 21 min.", "r²SCAN single point, 16 runs (36 atoms): from 11 s (2×2×2 k-mesh) to 18 s (9 k-points) on 4 vCPUs (AMD EPYC), summing to 4.0 min.", "r²SCAN DFPT permittivity and Born charges with their ground state (12 atoms, 4×4×4 k-mesh, 6×6×6 k-mesh for the density and further k-points of its own for the field's response): 79 s on 16 vCPUs (AMD EPYC).", "phono3py and FourPhonon, phonon Boltzmann transport with three-phonon scattering and randomly sampled four-phonon processes, after a fit of force constants to given forces (12 atoms, 810 three-phonon q-points): 8.6 min on 16 vCPUs (AMD EPYC).", "Together these used 8.6 vCPU-hours."]}}